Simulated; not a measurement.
{"formula": "HfZn2", "space_group": "P6_3/mmc", "property": "magnetic moments under pressure", "method": {"name": "r²SCAN, from cells of slightly less and more volume with the shape and atoms relaxed, at 0 K", "program": "dft", "known_error": "In our tests of r²SCAN on three strongly magnetic metals, the net moment's fall with pressure was within 12% of the measured one in two of them, but three times too small in YFe₂, and in 29 crystals whose d ln m/d ln V was 1 or more, another meta-GGA found no magnetic order in half, and typically differed by a factor of two in the rest."}, "notes": ["The values leave out spin–orbit coupling.", "The remaining notes are on the crystal's structure and ground state.", "r²SCAN can give a metal moments that are too large, or that the real one lacks, and can choose the wrong order."], "structure": {"cell": {"a": 5.163, "c": 16.761}, "sites": [["Hf", "4e", 0, 0, 0.0921], ["Hf", "4f", "1/3", "2/3", 0.1562], ["Zn", "4f", "1/3", "2/3", 0.627], ["Zn", "6g", 0.5, 0, 0], ["Zn", "6h", 0.8384, 0.6768, 0.25]], "relaxed_in": "r²SCAN", "starting_structure": "a calculated one from the Materials Project"}, "values": {"log_moment_slope_with_log_volume": 0.22, "hydrostatic_bulk_modulus_GPa": 122}, "ground_state": {"method": "r²SCAN", "program": "dft", "energy_above_hull_meV_per_atom": 0, "magnetic_order": "ferromagnetic"}, "notes_on_the_results": {"notes": ["With 2% less and more volume (steps of 0.02 in ln V), and the shape and atoms relaxed, in the same magnetic order, the pressure changes by +2.55 and −2.34 GPa, which is a bulk modulus of 122 GPa. Each 1% of volume changes a by 0.33% and c by 0.33%.", "The integral of the spin density's size, which is 0.36 μB per atom, changes by −0.43% when squeezed and by +0.43% when stretched, so d ln m/d ln V is 0.22. The net moment changes by −0.003 and +0.003 μB per formula unit."]}, "run_times": {"this_property": ["r²SCAN relaxation in a fixed cell, 5 runs (24 atoms, 300 k-points, spin-polarised): from 37 s (1 step) to 89 s (3 steps) on 16 vCPUs (AMD EPYC), summing to 5.0 min."]}}